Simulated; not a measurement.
{"formula": "Y2MgIr4Ga3", "space_group": "P-4m2", "property": "Bader charges", "method": {"name": "r²SCAN, with Bader's analysis of the density", "program": "our DFT code", "known_error": "In our tests on over 100 crystals, our DFT code's and VASP's mean charges of an element differed by 0.01 e in the median, and by about 0.3 e at most, in perchlorates, where our DFT code's match a calculation with all the electrons."}, "notes": ["Sites are numbered by element in the order of the structure's list, and are given only where an element's atoms differ by 0.05 e or more.", "A Bader charge is not an oxidation state: in a salt it's usually smaller, and in an alloy it also counts how the atoms share the space.", "Our own script averages the atoms' charges, and gives any maximum of the density on a bond between two like atoms of a non-metal or metalloid to those atoms.", "Electrons between the atoms, as in an electride, count as an atom's unless the density has a maximum there.", "The values leave out spin–orbit coupling."], "structure": {"cell": {"a": 4.165, "c": 10.477}, "sites": [["Y", "2g", 0, 0.5, 0.2677], ["Mg", "1a", 0, 0, 0], ["Ir", "1c", 0.5, 0.5, 0.5], ["Ir", "1d", 0, 0, 0.5], ["Ir", "2g", 0, 0.5, 0.857], ["Ga", "1b", 0.5, 0.5, 0], ["Ga", "2g", 0, 0.5, 0.6251]], "relaxed_in": "r²SCAN", "starting_structure": "a calculated one from the Alexandria database"}, "values": {"mean_charges_e": {"Y": 1.86, "Mg": 1.55, "Ir": -1.58, "Ga": 0.34}, "charges_of_unlike_sites_e": {"Ir1": -1.1, "Ir2": -1.1, "Ir3": -2.05, "Ga1": 0.24, "Ga2": 0.39}, "mean_basin_volumes_Å3": {"Y": 15.4, "Mg": 5.6, "Ir": 25.9, "Ga": 13.9}}, "ground_state": {"method": "r²SCAN", "program": "our DFT code", "energy_above_hull_meV_per_atom": 38, "magnetic_order": "none"}, "run_times": {"this_property": ["Our DFT code, r²SCAN single point with Bader charges (10 atoms, 486 k-points): 50 s on 4 vCPUs (AMD EPYC)."]}}